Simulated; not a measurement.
{"formula": "PbFe12O19", "space_group": "P6_3/mmc", "property": "relaxed structure and ground state", "method": {"name": "LAK", "program": "VASP 6.6.1", "in_general": "The crystal is relaxed with density functional theory in VASP, a plane-wave PAW code, using LAK, a meta-GGA functional, with spin. DFT starts from a learned potential's guess (PET-MAD or PET-OMat) where that lies near the starting structure, and from the starting structure too where the guess goes far. A few collinear magnetic orders are tried wherever a moment survives, and the relaxation keeps the starting symmetry unless such an order lowers it. All this is at 0 K, for perfectly ordered crystals, without zero-point energy, spin–orbit coupling, a Hubbard U or long-range dispersion forces. VASP gives the energies, forces and stresses, and our own optimiser moves the atoms and the cell, with the stress corrected for the finite cutoff.", "caveats": ["Spin–orbit coupling, which is left out, may narrow or close this gap. In our tests on 186 insulators with lead, pooled over methods from PBE and r²SCAN to hybrids and G₀W₀, it took 0.3 eV off the gap in the median, and up to 1.4."]}, "structure": {"cell": {"a": 5.928, "c": 23.267}, "sites": [["Pb", "2c", "1/3", "2/3", 0.25], ["Fe", "2a", 0, 0, 0], ["Fe", "2b", 0, 0, 0.25], ["Fe", "4f", "1/3", "2/3", 0.527], ["Fe", "4f", "1/3", "2/3", 0.6906], ["Fe", "12k", 0.1689, 0.3378, 0.1086], ["O", "4e", 0, 0, 0.1509], ["O", "4f", "1/3", "2/3", 0.055], ["O", "6h", 0.818, 0.636, 0.25], ["O", "12k", 0.1572, 0.3144, 0.552], ["O", "12k", 0.4975, 0.995, 0.1502]], "relaxed_in": "LAK", "starting_structure": "a calculated one from the Materials Project", "before_relaxation": {"space_group": "P6_3/mmc", "cell": {"a": 5.966, "c": 23.222}, "sites": [["Pb", "2c", "1/3", "2/3", 0.25], ["Fe", "2a", 0, 0, 0], ["Fe", "2b", 0, 0, 0.25], ["Fe", "4f", "1/3", "2/3", 0.5269], ["Fe", "4f", "1/3", "2/3", 0.6909], ["Fe", "12k", 0.1678, 0.3356, 0.1085], ["O", "4e", 0, 0, 0.1522], ["O", "4f", "1/3", "2/3", 0.0562], ["O", "6h", 0.8174, 0.6348, 0.25], ["O", "12k", 0.1518, 0.3036, 0.5505], ["O", "12k", 0.4976, 0.9952, 0.1498]]}}, "values": {"volume_Å3_per_atom": 11.06, "density_g_per_cm3": 5.54, "formation_energy_eV_per_atom": -1.81, "band_gap_eV": 1.39, "least_direct_gap_eV": 1.72, "magnetic_order": "ferrimagnetic", "net_spin_moment_μB_per_formula_unit": 20.0, "largest_atomic_spin_moment_μB": 3.92}, "notes_on_the_results": {"notes": ["Relaxed PbFe₁₂O₁₉: space group P6_3/mmc, 64 atoms in the primitive cell, 11.06 Å³ per atom, 5.54 g/cm³", "Neighbours: Pb has 12 O (6 at 2.87 and 6 at 2.97 Å) [PbO₁₂ anticuboctahedron]. Fe1, Fe4 and Fe5 have 6 O at 1.94 to 2.13 Å [FeO₆ octahedron, angles 81 to 99°]. Fe2 has 5 O (3 at 1.87 and 2 at 2.31 Å) [distorted FeO₅ trigonal bipyramid]. Fe3 has 4 O (3 at 1.90 and 1 at 1.91 Å) [FeO₄ tetrahedron]. O1 has 4 Fe (3 at 1.99 and 1 at 2.31 Å). O2 and O4 have 4 Fe at 1.90 to 2.13 Å. O3 has 3 Fe (1 at 1.87 and 2 at 2.08 Å) and 2 Pb at 2.97 Å. O5 has 3 Fe (2 at 1.94 and 1 at 1.98 Å) and 1 Pb at 2.87 Å. The shortest Fe–Fe distance is 2.77 Å and Pb–Fe 3.42 Å.", "Formation energy: −1.810 eV per atom, from fcc Pb (space group Fm-3m), ferromagnetic bcc Fe (space group Im-3m) and O₂ molecules.", "Magnetism: undecided, since a doubled cell would be over our limit of 80 atoms, and so no order that alternates from cell to cell was tried. The results here are for the lowest order that was found without doubling the cell, which is ferrimagnetic, with a net moment of 20.00 μB per formula unit (μ₀M = 0.658 T). Spins are parallel out to 3.06 Å, and opposed in all of the Fe1–Fe3 pairs at 3.48 Å and in all of the Fe3–Fe5 pairs at 3.52 Å. The moments within atomic spheres, whose radii are about 0.4 of each atom's shortest bond and so grow with it, are Fe1 3.92, Fe2 3.69, Fe3 −3.68, Fe4 −3.84, Fe5 3.86, O1 0.44, O2 0.11, O3 0.04, O4 0.10, O5 0.20 μB.", "This is the lowest state found from 12 collinear starts. On the structure relaxed from parallel spins, rougher runs with fewer k-points give the states these energies in meV per Fe, by the share of pairs that are opposed: this order (none of Fe4–Fe4 at 2.78 Å, none of Fe1–Fe5 at 3.09 Å, all of Fe1–Fe3 at 3.52 Å and all of Fe2–Fe4 at 3.73 Å), −266; all of Fe4–Fe4 at 2.78 Å, none of Fe1–Fe5 at 3.09 Å, all of Fe1–Fe3 at 3.52 Å and half of Fe2–Fe4 at 3.73 Å, −245; none of Fe4–Fe4 at 2.78 Å, none of Fe1–Fe5 at 3.09 Å, all of Fe1–Fe3 at 3.52 Å and none of Fe2–Fe4 at 3.73 Å, −230; parallel, 0. With each relaxed and with the full k-points, this state lies 282 meV per Fe below parallel spins. The list leaves out further states, from −222 up.", "Band gap (LAK): 1.39 eV, from the top of the valence bands at a point near k = (0.07, 0, 0) in the majority spin to the bottom of the conduction bands at Γ in the other. At their nearest, the two edges' k-points lie 0.08 Å⁻¹ apart. The least direct gap within one spin is 1.72 eV, at Γ. Spin–orbit coupling, which is left out, may narrow or close this gap. In our tests on 186 insulators with lead, pooled over methods from PBE and r²SCAN to hybrids and G₀W₀, it took 0.3 eV off the gap in the median, and up to 1.4. Here k is in the reciprocal axes of the conventional cell."]}, "run_times": {"this_calculation": ["The learned potential PET-OMat, first guess at the structure, which DFT may not use (64 atoms): 9 s on 4 vCPUs (Intel Xeon).", "VASP, LAK single point, 13 runs (64 atoms, spin-polarised): from 21 min (16 k-points, light settings) to 2.3 h (72 k-points) on 16 vCPUs, summing to 8.5 h.", "VASP, LAK single point (64 atoms, 16 k-points, light settings): 81 min on 4 vCPUs (Intel Xeon).", "The learned potential PET-OMat, finite-difference Hessian to precondition DFT's relaxation, 4 runs (64 atoms): 13 to 20 s each on 4 vCPUs, summing to 66 s.", "VASP, LAK relaxation, 2 runs (64 atoms, spin-polarised): 1.9 h (16 k-points, 4 steps) and 2.5 h (9 k-points, 6 steps) on 16 vCPUs (AMD EPYC).", "VASP, LAK relaxation, 2 runs (64 atoms, 50 k-points, spin-polarised, 3 steps): 1.8 to 2.8 h each on 32 vCPUs (AMD EPYC).", "VASP, LAK single point with band energies (64 atoms, 50 k-points, bands at 45 k-points, spin-polarised): 3.3 h on 32 vCPUs (AMD EPYC).", "Together these used 466 vCPU-hours."]}}